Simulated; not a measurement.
{"formula": "Zr(SeO3)2", "space_group": "P-3m1", "property": "one free layer's structure and bands, and the energy to peel it off the crystal", "method": {"name": "r²SCAN+rVV10, with HSE06 for the gap that is marked so", "program": "dft", "known_error": "In our tests its exfoliation energies lay within the wide scatter of measurements for three crystals and 35% under the one measurement for a fourth, the gaps of 11 monolayers were on average a fifth narrower than tunnelling spectra give on a substrate (which itself narrows them), and the ionisation energies of three dichalcogenides were within 0.15 eV of the usual values on a substrate, so that with the narrow gaps their affinities came out 0.4 to 0.6 eV too large, while wide-gap BN's ionisation energy was 1.5 eV too small. Those tests were all without HSE06."}, "notes": ["The layer's values leave out spin–orbit coupling.", "The shortest contact between the crystal's layers is O–O.", "The layer was relaxed with about 14 Å of vacuum between its images, keeping its symmetry, and wasn't tested for distortions or unstable vibrations. Its cell is converged to about 0.3% by its stress, with any steps made between relaxations in fixed cells.", "The space group and the ground state are the bulk crystal's, as are the sizes of the errors in the later notes, though their warnings about the method hold for the layer too.", "The remaining notes are on the crystal's structure and ground state.", "The gap in r²SCAN+rVV10 is typically 20 to 30% too narrow, by our tests."], "caution": "Some of these results are doubtful; see the notes after them.", "structure": {"free_layer": {"layer_group_in_its_standard_setting": "p-3m1", "cell": {"a": 5.531, "b": 5.531, "gamma": 120.0}, "columns": ["element", "x", "y", "height_Å"], "atoms": [["Zr", 0.0, 0.0, 0.0], ["Se", 0.3333, 0.6667, -1.936], ["Se", 0.6667, 0.3333, 1.936], ["O", 0.1752, 0.3503, -1.207], ["O", 0.1752, 0.8248, -1.207], ["O", 0.6497, 0.8248, -1.207], ["O", 0.3503, 0.1752, 1.207], ["O", 0.8248, 0.1752, 1.207], ["O", 0.8248, 0.6497, 1.207]], "relaxed_in": "r²SCAN+rVV10"}, "bulk_crystal": {"cell": {"a": 5.553, "c": 5.243}, "sites": [["Zr", "1a", 0, 0, 0], ["Se", "2d", "1/3", "2/3", 0.3681], ["O", "6i", 0.176, 0.824, 0.2264]], "relaxed_in": "r²SCAN+rVV10", "starting_structure": "a calculated one from the Alexandria database"}}, "values": {"exfoliation_energy_meV_per_Å2": 17.5, "exfoliation_energy_meV_per_atom": 52, "layer_band_gap_eV": 4.69, "layer_gap_is_direct": null, "layer_least_direct_gap_eV": 4.78, "layer_least_direct_gap_at": "Γ", "layer_band_gap_hse06_eV": 5.65, "layer_ionisation_energy_eV": 6.43, "layer_electron_affinity_eV": 1.74, "layer_magnetic_order": "none", "layer_thickness_between_outermost_nuclei_Å": 3.87, "layer_strain_when_freed_percent": -0.4, "layer_spacing_in_the_crystal_Å": 5.24, "shortest_contact_between_layers_Å": 3.33}, "ground_state": {"method": "r²SCAN+rVV10", "program": "dft", "energy_above_hull_meV_per_atom": 42, "magnetic_order": "none"}, "notes_on_the_results": {"notes": ["The layer's gap comes out indirect, with its valence top at Γ and its conduction bottom at M, but by under 0.1 eV, too little for the method to settle.", "In HSE06, by the DFT code, at the same positions and without spin–orbit coupling, the layer's gap is 5.65 eV, indirect by 0.15 eV. The crystal's gap in HSE06 is 5.41 eV.", "The remaining notes are on the crystal's structure and ground state.", "The crystal lies 42 meV per atom above another structure of this formula, one built by analogy with a form of TiSe₂O₆, in space group P2_1/c."]}, "run_times": {"this_property": ["r²SCAN+rVV10 single point, 7 runs (9 atoms): from 6 s to 10 s (both of those: 96 k-points) on 4 vCPUs (AMD EPYC), summing to 55 s.", "r²SCAN+rVV10 relaxation in a fixed cell, 3 runs (9 atoms, 16 k-points, cell with vacuum, 5 steps): 12 to 13 s each on 4 vCPUs (AMD EPYC), summing to 38 s.", "r²SCAN+rVV10 single point with band energies, 2 runs (9 atoms, 16 k-points, cell with vacuum): 10 s (bands at 20 k-points) and 14 s (bands at 33 k-points) on 4 vCPUs (AMD EPYC).", "HSE06 single point with band energies (9 atoms, 36 k-points, bands at 2 k-points, cell with vacuum): 23 s on 16 vCPUs (AMD EPYC).", "HSE06 single point with band energies (9 atoms, 48 k-points, bands at 3 k-points): 13 s on 16 vCPUs (AMD EPYC).", "Together these used 17 vCPU-minutes."]}}